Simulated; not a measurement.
{"compound": "Fe(C7H5Cl2)(C5H5)", "formula": "C12H10Cl2Fe", "g_per_mol": 281.0, "ligands_with_charges_guessed_from_their_bond_lengths": {"C7H5Cl2": "ClC(Cl)=C[c-]1cccc1, bound by 5 C", "C5H5": "c1cc[cH-]c1, bound by 5 C"}, "crystal": "The start is a measured structure (at 173 K, Clément et al., 2009, doi:10.1107/S1600536809006102; COD 2221235). As it's used here, it's in P2_1/c and is made of molecules, with 4 C12H10Cl2Fe in a primitive cell.", "method": "Plane-wave PAW DFT in VASP 6.6.1, at 520 eV, without spin–orbit coupling. rev-vdW-DF2 relaxed the crystal, with its cell and in its starting symmetry unless a mode at Γ proved clearly unstable, and the free molecule. r²SCAN-D4, r²SCAN+rVV10 and, in all but the dearest crystals, PBE0-D4 are single points on those structures. The compound is taken to stay this crystal and to evaporate whole: melting, other crystal forms, the loss of a ligand and decomposition weren't calculated, so a value doesn't show that it can be sublimed. Each molecule is in a cube that keeps it over 9 Å from its images, with a dipole correction. The crystal's k-mesh is 2×2×2 for its energies, in a primitive cell of 7.4×10.9×14.1 Å. PBE0's exact exchange is cut off at 7 Å in both phases. No larger or smaller molecule was tried in the vapour. Every method shares rev-vdW-DF2's harmonic vibrations. The crystal has no thermal expansion or disorder, which overstates the entropy of sublimation and the pressure. The gas is ideal, with one conformer and any mirror image. Above its melting point the real pressure is the liquid's, which is lower. The vibrations come from finite differences, of 0.007 Å in the gas and 0.007 Å in the crystal, in a cell of 200 atoms at one k-point, with Phonopy and no dipole–dipole correction. Imaginary modes count as real, and none as under 8 cm⁻¹. By our own approximation, each group that can turn has a weak further spring, so that its entropy tends to a free rotor's and doesn't grow without limit.", "known_errors": ["In a check against measurements, rev-vdW-DF2 met our marks for enthalpies and temperatures, but missed our mark for changes between like compounds. They're mostly halides, carbonyls, cyclopentadienyls and β-diketonates, with no amide or alkoxide. Some vibrations, single points and gases' shapes were redone after its first scores.", "On 69 measured crystals the enthalpy's mean error was 13% in rev-vdW-DF2, 13% in r²SCAN-D4, 19% in r²SCAN+rVV10 and 11% in PBE0-D4, with biases of +8%, +3%, +17% and +3%. Part of that is the measurements', as two of one compound differ by 13% on average, in the 39 that have several. In rev-vdW-DF2 the change between 92 like pairs was off by 14 kJ/mol (81% of its mean size), with the right sign in 40 of the 53 changes of 10 kJ/mol or more.", "On 29, the kelvins at which a measured pressure is reached were off by 8%, 12%, 8% and 12%, in that order of methods, and the pressures by a mean 1.0, 1.6, 1.0 and 1.7 powers of ten. For the 16 metal-organics, hypothetical packings included, log10 of the calculated pressure over the measured one averaged +1.2, +1.9, +0.1 and +2.4, and 9 M(acac)3's entropies of sublimation were 12 to 20% too high, which r²SCAN+rVV10's high enthalpies offset.", "Hypothetical packings were off by 24% in 25 enthalpies and 15% in 6 temperatures, in rev-vdW-DF2. The worst temperature, ZrBr4's, was off by -44%.", "A second DFT program, our DFT code, repeated 44 early crystals' static energies on the same structures. It differed by a mean 1.5% in r²SCAN+rVV10, but was always lower in rev-vdW-DF2: by 4 to 7% for compounds with carbon, and by up to 18% for halides.", "In small crystals, 680 eV (six tested) or finer grids (five) moved the static energies by 0.6% at most. Another 3 Å on the least vacuum and the mesh's least repeat (eleven) moved them by up to 0.3%, or 2% in SbI3. A larger cell for the vibrations moved six crystals' entropies by up to 1.6%, and their lowest optical modes by up to 7%, but in 39 whose first cell had forces of over 0.04 eV/Å it moved the entropy by up to 6%, and in 17 of those a low mode by 10 to 58%. ", "For a random 30 early molecules of over 35 atoms, a longer search of the gas's shapes, from another seed, gained at most 0.6 kJ/mol (0.3% of the static energy). "], "spin": {"net_unpaired_electrons": "0", "about": "No other spin of the crystal's own molecule was calculated."}, "sublimation": [{"change": "Fe(C7H5Cl2)(C5H5), crystal → Fe(C7H5Cl2)(C5H5), gas", "static_energy_kJ_per_mol": {"rev-vdW-DF2": 106.3, "r²SCAN-D4": 96.5, "r²SCAN+rVV10": 111.6, "PBE0-D4": 96.7, "range": "15.1 kJ/mol, 15% of their mean size"}, "enthalpy_at_298_K_kJ_per_mol": {"rev-vdW-DF2": 101.2, "r²SCAN-D4": 91.4, "r²SCAN+rVV10": 106.4, "PBE0-D4": 91.5, "range": "15.0 kJ/mol, 15% of their mean size"}, "entropy_at_298_K_and_1_bar_J_per_mol_K": 225, "zero_point_change_kJ_per_mol": -3.0}], "vapour_pressure_over_the_crystal": {"°C": [25, 50, 100, 150], "log10_Pa": {"r²SCAN-D4": [0.8, 2.0, 4.0, 5.4], "r²SCAN+rVV10": [-1.9, 1.8, 3.6], "PBE0-D4": [0.7, 2.0, 3.9, 5.4]}, "K_at_which_it_is_133_Pa_(1_Torr)": {"rev-vdW-DF2": 361, "r²SCAN-D4": 326, "r²SCAN+rVV10": 380, "PBE0-D4": 327, "range": "54 K, 15% of their mean size"}}, "parts_of_the_first_static_energy_kJ_per_mol": {"parting_the_rigid_molecules_in_rev-vdW-DF2": 108.1, "their_relaxing_in_the_gas_in_rev-vdW-DF2": -1.7, "the_D4_term_of_r²SCAN-D4": 60.2, "the_D4_term_of_PBE0-D4": 104.0}, "in_rev-vdW-DF2": {"mean_bonds_Å": {"measured": {"Fe–C": 2.042}, "relaxed_crystal": {"Fe–C": 2.036}, "gas": {"Fe–C": 2.035}}, "crystal": {"density_g_per_cm3": 1.736, "short_contacts_between_molecules_Å": {"C···H": 2.62, "Cl···H": 2.76, "H···H": 2.19}, "lowest_optical_modes_at_Γ_cm-1": "27 30 31 34 39 42 42 46 50 52 54 56", "space_group": "P2_1/c", "hall_symbol": "-P 2ybc", "cell_Å_and_degrees": [14.089, 7.393, 10.852, 90.0, 107.989, 90.0], "fractional_sites": "Fe 0.6770 0.0208 0.7144; Cl 0.9569 0.2814 0.0058; Cl 0.9685 0.0144 0.2055; C 0.8961 0.1146 0.0636; C 0.8007 0.0637 0.0075; C 0.7731 0.8150 0.7132; C 0.6752 0.7468 0.6999; C 0.7657 0.9366 0.6078; C 0.6068 0.8262 0.5859; C 0.6631 0.9440 0.5293; C 0.6358 0.2852 0.7053; C 0.5672 0.1754 0.7462; C 0.7337 0.2611 0.7953; C 0.6224 0.0819 0.8613; C 0.7262 0.1359 0.8943; H 0.7748 0.9541 0.0572; H 0.8407 0.7847 0.7920; H 0.6568 0.6538 0.7667; H 0.8266 0.0136 0.5916; H 0.5263 0.8060 0.5514; H 0.6332 0.0301 0.4446; H 0.6176 0.3689 0.6186; H 0.4878 0.1623 0.6963; H 0.8016 0.3239 0.7882; H 0.5931 0.9835 0.9151"}, "gas": {"Fe(C7H5Cl2)(C5H5)": {"search": "The learned potential OrbMol-v2 relaxed 24 shaken starts, with any groups turned, and no other isomer tried. DFT relaxed the shape that it has in the crystal's start, and the potential's lowest. They ended within 0.3 kJ/mol. One ring was then turned halfway to its next atom and it was relaxed again, which gained under 0.3 kJ/mol, if anything.", "ligand_atoms_at_bonding_distance": "Fe has 10 C", "dipole_D": 2.31, "symmetry_within_0.3_Å": {"symmetry_number": 1, "is_chiral": true}, "lowest_modes_cm-1": "20 34 46 130 156 162 222 252 273 328 359 392", "structure_Å": "Fe -0.275 -0.902 1.205; Cl -0.778 1.204 -2.828; Cl 1.836 2.433 -2.699; C 0.530 1.707 -1.825; C 0.583 1.560 -0.488; C 1.484 -1.797 1.710; C 0.377 -2.486 2.306; C 1.302 -1.813 0.289; C -0.489 -2.926 1.252; C 0.083 -2.508 0.005; C -2.145 -0.139 1.457; C -1.269 0.330 2.488; C -1.603 0.251 0.191; C -0.181 1.011 1.863; C -0.380 0.984 0.429; H 1.494 1.945 -0.021; H 2.307 -1.326 2.245; H 0.210 -2.629 3.371; H 1.952 -1.341 -0.445; H -1.429 -3.459 1.377; H -0.347 -2.667 -0.982; H -3.053 -0.718 1.604; H -1.395 0.172 3.557; H -2.031 0.020 -0.778; H 0.665 1.476 2.367"}}}, "run_times": ["r²SCAN single point on a molecule, to choose its spin, in VASP (25 atoms): 48 s on 16 vCPUs (AMD EPYC).", "rev-vdW-DF2 relaxation of a crystal and its cell in VASP (100 atoms): 933 s on 16 vCPUs (AMD EPYC).", "rev-vdW-DF2 force constants of a crystal by finite differences in VASP, 4 runs (200 atoms): 5,188 to 9,292 s each on 16 vCPUs (AMD EPYC, Intel Xeon).", "phonons and free energies from the force constants, in Phonopy (100 atoms): 6 s on 4 vCPUs (AMD EPYC).", "single points on a crystal, up to r²SCAN+rVV10, in VASP (100 atoms): 516 s on 16 vCPUs (Intel Xeon).", "single points on a crystal, up to PBE0, in VASP (100 atoms): 3,465 s on 32 vCPUs (AMD EPYC).", "rev-vdW-DF2 single point on a molecule in its crystal's shape, in VASP (25 atoms): 229 s on 16 vCPUs (AMD EPYC).", "a search of a molecule's shapes, with the learned potential OrbMol-v2 (25 atoms): 66 s on 8 vCPUs (Intel Xeon).", "rev-vdW-DF2 relaxation of a molecule in VASP, 3 runs (25 atoms): 904 to 1,134 s each on 16 vCPUs (AMD EPYC, Intel Xeon).", "rev-vdW-DF2 force constants of a molecule by finite differences in VASP, 3 runs (25 atoms): 2,067 to 2,726 s each on 16 vCPUs (AMD EPYC).", "single points on a molecule, up to r²SCAN+rVV10, in VASP (25 atoms): 288 s on 16 vCPUs (AMD EPYC).", "single points on a molecule, up to PBE0, in VASP (25 atoms): 153 s on 16 vCPUs (AMD EPYC)."]}